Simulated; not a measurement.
{"formula": "Ba5Sn3", "space_group": "I4/mcm", "property": "electron–phonon coupling and superconductivity", "method": {"name": "An attempt at harmonic phonons and their coupling to the electrons by linear response in PBEsol, with spin–orbit coupling", "program": "dft", "known_error": "In our tests on 11 heavy superconductors it gave 0.4 to 3.4 times the measured transition temperatures, and typically 0.8 times."}, "notes": ["The second relaxation has no spin–orbit coupling.", "It's in PBEsol since we don't run r²SCAN's linear response with spin–orbit coupling."], "structure": {"cell": {"a": 9.07, "c": 17.177}, "sites": [["Ba", "4c", 0, 0, 0], ["Ba", "16l", 0.1806, 0.6806, 0.1412], ["Sn", "4a", 0, 0, 0.25], ["Sn", "8h", 0.3857, 0.8857, 0]], "relaxed_in": "r²SCAN", "starting_structure": "a calculated one from the Materials Project"}, "values": {"electron_phonon_coupling_lambda": null, "superconducting_temperature_K": null}, "ground_state": {"method": "r²SCAN", "program": "dft", "energy_above_hull_meV_per_atom": 16, "magnetic_order": "none"}, "notes_on_the_results": {"notes": ["No value is given. In PBEsol it has an imaginary harmonic phonon, of 3.0i meV at q = (0, 0, 1) in the reciprocal axes of the cell that is given. The crystal may distort, or be held by its atoms' own motion, or the functional may be wrong. A mode this small can also come from too few k-points. In that phonon, Ba has 89% of the atoms' mean square displacement and Sn 11%. That displacement is 75% along c and 25% in the plane of a and b. Of the mean square motion between Ba and its nearest neighbours (Sn), 2% is along the bonds and the rest across them. For the linear response, the crystal was first relaxed again in PBEsol, where its volume is 5.8% smaller."]}, "run_times": {"this_property": ["PBEsol single point (16 atoms, 16 k-points): 9 s on 4 vCPUs (Intel Xeon).", "PBEsol relaxation, 2 runs (16 atoms): 16 s (147 k-points, 2 steps) and 24 s (75 k-points, 6 steps) on 16 vCPUs (Intel Xeon).", "PBEsol+SOC DFPT electron–phonon coupling with its ground state, Boltzmann resistivity and Eliashberg equations, stopped early after an imaginary phonon (16 atoms, 108 k-points, 4-point q-mesh): 38 min on 60 vCPUs (Intel Xeon).", "Together these used 39 vCPU-hours."]}}